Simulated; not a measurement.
{"formula": "SrAu2SiSe4", "space_group": "I222", "property": "phonon spectrum", "method": {"name": "harmonic phonons by finite displacements in r²SCAN+rVV10", "program": "Our DFT code for the forces and phonopy 4.13 for the interpolation, with our own scripts for the force constants and sums", "known_error": "In our tests of r²SCAN, 11 of 136 crystals with a measured structure had an imaginary mode, and in 7 crystals whose lowest mode was at 20i to 73i cm⁻¹, VASP's lay within 9 cm⁻¹ of it."}, "notes": ["The LO–TO splitting is from Born charges and ε∞ found by perturbation theory in our DFT code with r²SCAN.", "The optical frequencies at Γ are without the shift of the longitudinal modes.", "The zone's boundary is listed only where a wave doubles the cell.", "A negative frequency is an imaginary one.", "Wavevectors q are in the reciprocal axes of the conventional cell.", "The values leave out spin–orbit coupling."], "caution": "Some of these results are doubtful; see the notes after them.", "structure": {"cell": {"a": 6.576, "b": 7.699, "c": 8.185}, "sites": [["Sr", "2a", 0, 0, 0], ["Au", "4h", 0.5, 0.3099, 0], ["Si", "2d", 0, 0.5, 0], ["Se", "8k", 0.1938, 0.3285, 0.1693]], "relaxed_in": "r²SCAN+rVV10", "starting_structure": "a calculated one, made by putting other elements into a structure from the Materials Project or the Crystallography Open Database and relaxing it with the learned potential PET-OMat"}, "values": {"has_imaginary_modes": true, "most_imaginary_frequency_cm-1": -9, "most_imaginary_at": "q = (1/2, 0, 0)", "highest_frequency_cm-1": 428, "optical_frequencies_at_gamma_cm-1": [23, 28, 49, 61, 65, 78, 78, 108, 119, 124, 125, 139, 159, 191, 193, 211, 222, 231, 380, 402, 413], "highest_longitudinal_frequency_at_gamma_cm-1": 420, "frequencies_at_zone_boundary_cm-1": {"q = (0, 0, 1)": [1, 17, 32, 40, 46, 47, 66, 75, 78, 91, 108, 118, 130, 137, 141, 148, 177, 201, 215, 225, 227, 387, 419, 424], "q = (1/2, 0, 1/2)": [11, 17, 33, 38, 43, 48, 64, 65, 70, 78, 105, 121, 124, 132, 137, 157, 195, 200, 210, 220, 230, 396, 404, 427], "q = (1/2, 1/2, 0)": [22, 23, 32, 43, 47, 48, 61, 72, 74, 83, 88, 108, 118, 137, 150, 155, 196, 196, 213, 220, 230, 393, 405, 427], "q = (0, 1/2, 1/2)": [24, 25, 29, 32, 43, 44, 63, 78, 80, 88, 97, 113, 116, 141, 150, 156, 184, 198, 210, 226, 228, 386, 409, 420]}, "dispersion_cm-1": {"(ζ, 0, 0)": {"ζ = 0": [0, 0, 0, 23, 37, 49, 61, 65, 78, 78, 114, 119, 124, 125, 139, 159, 191, 193, 211, 226, 231, 400, 402, 413], "ζ = 1/4*": [-17, 23, 33, 34, 45, 50, 55, 65, 71, 76, 111, 119, 123, 128, 134, 159, 193, 196, 212, 227, 227, 399, 402, 419], "ζ = 1/2": [-9, 19, 34, 43, 45, 48, 58, 60, 74, 77, 105, 120, 126, 132, 137, 157, 195, 199, 212, 219, 230, 397, 404, 427], "ζ = 3/4*": [7, 22, 29, 39, 47, 48, 54, 70, 77, 87, 106, 120, 127, 135, 141, 152, 187, 202, 209, 223, 230, 391, 414, 427], "ζ = 1": [1, 17, 32, 40, 46, 47, 66, 75, 78, 91, 108, 118, 130, 137, 141, 148, 177, 201, 215, 225, 227, 387, 419, 424]}, "(0, ζ, 0)": {"ζ = 0": [0, 0, 0, 23, 28, 49, 62, 65, 78, 78, 108, 119, 125, 129, 139, 175, 192, 193, 211, 222, 231, 380, 413, 416], "ζ = 1/4*": [4, 15, 24, 26, 32, 49, 65, 68, 79, 79, 106, 109, 117, 140, 143, 172, 187, 197, 212, 223, 230, 381, 415, 415], "ζ = 1/2*": [7, 22, 33, 34, 37, 47, 65, 78, 83, 87, 91, 111, 115, 142, 149, 162, 182, 200, 213, 223, 229, 384, 415, 419], "ζ = 3/4*": [-6, 23, 32, 39, 43, 47, 65, 77, 78, 89, 109, 115, 117, 142, 147, 150, 178, 201, 215, 225, 227, 386, 417, 422], "ζ = 5/6*": [-6, 21, 32, 39, 44, 47, 66, 76, 78, 90, 108, 118, 121, 141, 143, 149, 177, 201, 215, 225, 227, 387, 418, 423], "ζ = 1": [1, 17, 32, 40, 46, 47, 66, 75, 78, 91, 108, 118, 130, 137, 141, 148, 177, 201, 215, 225, 227, 387, 419, 424]}, "(0, 0, ζ)": {"ζ = 0": [0, 0, 0, 28, 36, 49, 61, 68, 78, 86, 108, 124, 124, 125, 139, 159, 191, 193, 211, 222, 232, 380, 402, 420], "ζ = 1/4*": [-15, 20, 21, 30, 34, 48, 63, 66, 78, 86, 108, 123, 126, 127, 140, 158, 189, 195, 210, 223, 232, 382, 404, 420], "ζ = 1/2*": [-6, 26, 28, 32, 41, 47, 62, 67, 78, 88, 109, 120, 129, 131, 141, 154, 183, 199, 211, 225, 230, 386, 409, 421], "ζ = 3/4*": [14, 20, 28, 38, 46, 47, 64, 72, 78, 90, 108, 118, 130, 135, 141, 150, 179, 201, 213, 226, 227, 387, 416, 423], "ζ = 1": [1, 17, 32, 40, 46, 47, 66, 75, 78, 91, 108, 118, 130, 137, 141, 148, 177, 201, 215, 225, 227, 387, 419, 424]}}, "density_of_states": {"bin_width_cm-1": 25, "percent_of_modes": [7, 16, 10, 10, 11, 8, 5, 8, 8, 5, 0, 0, 0, 0, 0, 4, 7, 2], "percent_imaginary": 0.8}, "mean_frequency_cm-1": null, "zero_point_energy_meV_per_atom": null, "vibrational_entropy_J_per_K_mol_atoms": null, "isochoric_heat_capacity_J_per_K_mol_atoms": null}, "ground_state": {"method": "r²SCAN+rVV10", "program": "our DFT code", "energy_above_hull_meV_per_atom": 49, "magnetic_order": "none"}, "notes_on_the_results": {"notes": ["The force constants are from frozen waves at 5 distinct wavevectors, on a superlattice that is at least 13 Å across. One more wave was calculated, where the interpolation was imaginary.", "There are imaginary modes at 1 of the 6 wavevectors that were calculated. The lowest calculated mode is 9i cm⁻¹ at q = (1/2, 0, 0). It has 48% of its kinetic energy on Sr and 40% on Se. Sr moves furthest. So the crystal would probably distort at 0 K, unless zero-point motion prevents it. Heat can make such a structure stable, which harmonic phonons can't show. The interpolation between the waves goes down to 24i cm⁻¹, which may be its own error.", "At q = (1/2, 0, 0) it gave 24i, and a frozen wave 9i.", "The sums over the modes don't count as values, since they need every mode to be real. With every imaginary mode, which is 0.8% of all, taken as a real one of the same size, the sums over the zone give a mean frequency of 147 cm⁻¹, a zero-point energy of 27.4 meV per atom, and at 298 K an entropy of 43.1 and a heat capacity of 23.4 J/(K·mol of atoms). The lowest gap in the spectrum runs from 202 to 209 cm⁻¹.", "The dispersion's lines are in the reciprocal axes of the conventional cell, and run from Γ up to the wave that doubles the primitive cell. A point with * is interpolated, which is least sure for the lowest branches, and can make a real mode imaginary. At ζ = 0 the longitudinal modes have their shift for that direction. A mode with * that lies below the lowest calculated one may be the interpolation's own error. Here the interpolation may well make the lowest modes too soft.", "The remaining notes are on the crystal's structure and ground state.", "At its size, the gap in r²SCAN+rVV10 is typically 20 to 40% too narrow, by our tests, and can be under half the real one."]}, "run_times": {"this_property": ["Our DFT code, r²SCAN+rVV10 single point, 2 runs (8 atoms): 34 s (256 k-points) and 44 s (288 k-points) on 4 vCPUs (AMD EPYC).", "Our DFT code, r²SCAN+rVV10 single point, 64 runs: from 17 s (8 atoms, 256 k-points) to 2.8 min (32 atoms, 72 k-points) on 16 vCPUs, summing to 41 min.", "Our DFT code, r²SCAN DFPT permittivity and Born charges with their ground state (8 atoms, 108 k-points, further k-points of its own for the field's response): 81 s on 4 vCPUs (Intel Xeon 6975P-C).", "phonopy, phonon spectrum and thermal properties from given force constants (8 atoms): 2 s on 4 vCPUs (AMD EPYC).", "phonopy, phonon density of states from given force constants (8 atoms): 2 s on 4 vCPUs (AMD EPYC).", "phonopy, phonon dispersion from given force constants (8 atoms): 1 s on 4 vCPUs (AMD EPYC).", "Together these used 11 vCPU-hours."]}}